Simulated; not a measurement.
{"formula": "YP5", "space_group": "P2_1/m", "property": "barrier to an ion's migration", "of": {"ion": "Y", "charge": 3, "mechanism": "vacancy", "path": "the easiest"}, "method": {"name": "r²SCAN in a supercell, on paths from nudged elastic bands in the learned potential PET-MAD", "program": "The DFT code, with UPET 0.3.1 and ASE 3.30 for the paths", "known_error": ""}, "notes": ["The barrier is the least energy, above the lowest form of one isolated vacancy, at which the hops that were found join into an endless path. The energy to make the vacancy, its binding to other defects, and zero-point motion are left out.", "The supercell has 48 atoms and repeats every 10.2 Å, with the crystal's lattice held. The vacancy is made by removing Y³⁺, against a uniform background charge, so no polaron goes with it. A real vacancy may take a lower charge than that.", "The potential's own figures and the size corrections come from structures that the learned potential PET-MAD relaxed and DFT didn't. The potential was trained on r²SCAN, and has no notion of charge.", "Each energy has its own size correction, for the strain between the defect and its periodic copies, which the potential finds in a cell of 288 atoms. By a sum over point charges, the charge's interaction with its copies makes the barrier too high by about 2.9 eV divided by the static permittivity, which wasn't calculated.", "The search follows a limited number of forms and hops, and can miss a lower path.", "Fixed settings of the search for hops, unless a run says otherwise: BFGS relaxes the defect's forms to 0.015 eV/Å or for 150 steps, whichever comes first. Each hop is first relaxed halfway along, in up to 5 of the roomiest ways past the atoms in between. Only hops that may bear on a barrier, and a few more, get a band, by one of those ways. Another way gets one only if its middle lies below that band's top, so a lower way can be missed. A band starts with 5 to 9 images between its ends, and has springs of 1 eV/Å² and the improved tangent. FIRE moves it to 0.3 eV/Å or for 25 steps, and then, with its top image climbing and looser limits for the others, to 0.04 eV/Å or for 80 steps. A band that passes a resting place is split there. A top image that hasn't settled is then moved on its own, by BFGS. A hop is given up if its ends relax to other places, if over 0.12 eV/Å is left on its top image, or if an atom jumps over 2.2 Å between images. In a larger cell BFGS relaxes each form and saddle to 0.01 eV/Å or for 110 steps, with a saddle kept from moving along its unstable mode, or along its band if none is found. It counts as lost there if its fastest atom's distance to one of its 4 nearest neighbours changes by over 0.3 Å. Any band still running 120 minutes into the search is stopped, and so is any relaxation at 180 minutes.", "Fixed settings of the denser bands in PET-MAD: up to 12 hops that still have no saddle, and may decide the easiest path or the barrier that was asked for, get such bands from two starts, and keep the lower. Those have 7 to 35 images between their ends, whatever number the run has set, and springs of 5 eV/Å². FIRE moves them whole for up to 250 steps, and only then do their top images climb, by BFGS. They are given up 220 minutes into the search, and in this potential the search's other two limits on time are 180 minutes longer than usual.", "Fixed settings of DFT's correction of a hop: it takes up to 10 quasi-Newton steps, which start from the potential's force constants and move no atom over 0.2 Å. They end once the next is predicted to change the energy by under 0.02 eV, or 0.06 after the last that is allowed, and that change is added. A saddle whose first forces reach 0.15 eV/Å (rms) is also tested by a step off it, if any step is left."], "caution": "The crystal's structure or ground state is in some doubt; see the notes after the results.", "structure": {"cell": {"a": 4.97, "b": 9.419, "c": 5.367, "beta": 102.24}, "sites": [["Y", "2e", 0.003, 0.25, 0.3475], ["P", "2e", 0.2809, 0.25, 0.8936], ["P", "4f", 0.2881, 0.5287, 0.4035], ["P", "4f", 0.3847, 0.5919, 0.0456]], "relaxed_in": "r²SCAN", "starting_structure": "a calculated one from the Materials Project"}, "values": {"barrier_eV": 1.75, "path_crosses_the_crystal": "along a", "hops_calculated_in_DFT": [{"between": "two Y sites", "length_Å": 4.97, "direction": "along a", "saddle_above_the_lowest_form_eV": 1.75}], "neighbours_of_the_moving_ion": {"at_the_limiting_saddle": "5 P at 2.70 to 3.12 Å", "nearest_other_atom_there": "P at 3.34 Å", "nearest_P_there_had_they_not_moved": "2.32 to 3.08 Å", "nearest_P_when_it_is_on_its_lattice_site": "8 at 2.94 to 3.04 Å"}, "size_correction_in_the_barrier_eV": -0.2, "by_the_learned_potential_alone": {"barrier_eV": 1.77, "energies_along_the_limiting_hop_without_size_correction_eV": [0.0, 0.34, 1.36, 1.98, 1.77, 1.59, 1.38, 1.17, 0.81, 0.27, 0.0], "limiting_hop_bows_by_Å": 0.3}}, "ground_state": {"method": "r²SCAN", "program": "dft", "energy_above_hull_meV_per_atom": 0, "magnetic_order": "none"}, "notes_on_the_results": {"notes": ["On the potential's vacancy and saddle, r²SCAN found forces of 0.21 eV/Å (rms). Relaxing them in r²SCAN moved atoms by up to 0.15 Å. That took 2 steps for the vacancy and 1 step for the saddle.", "Of 8 candidate hops, the potential has a finished band for 4. The search dropped 2 of the 8 beforehand, for lying over about 5 eV halfway or for sliding to another resting place. With no correction for the cell's size, it has the limiting hop's top at 1.98 eV. The lowest hops that this calculation left to the potential are one of 4.99 Å, with its top at 2.82 eV; one of 6.00 Å, at 3.69 eV; one of 5.37 Å along c, at 3.89 eV. Those with no finished band include one of 6.77 Å, whose roughly relaxed middle lies at 4.09 eV.", "By the potential alone, on structures that it relaxed and with its size corrections, joining hops into one network in the ab plane takes 0.99 eV more than its own easiest path.", "No barrier is given for all three directions, since with the charge of Y as a simple ion, the saddle's supercell has a filled level that is no lower than the bottom of the crystal's conduction band, so the vacancy wouldn't keep that charge in r²SCAN.", "In the supercell the potential has 1.98 eV for the saddle that limits its own easiest path, and on the same structures, with no atom moved, a second potential, PET-OMat, has 1.81 eV.", "The remaining notes are on the crystal's structure and ground state.", "In r²SCAN, a gap as narrow as this crystal's is often half the real one, or less."]}, "run_times": {"this_property": ["The learned potential PET-MAD, relaxations and nudged elastic bands for a vacancy's hops, then single points of the smaller cell in PET-OMat (47 atoms, at least 4 paths, minima and saddles relaxed again with 287 atoms): 9.0 min on 16 vCPUs (AMD EPYC).", "The learned potential PET-MAD, finite-difference Hessian to precondition DFT's steps, 2 runs (47 atoms): 31 to 41 s each on 4 vCPUs (AMD EPYC).", "r²SCAN single point, 6 runs (47 atoms, 5 k-points, charged cell): 19 to 24 s each on 4 vCPUs (AMD EPYC), summing to 2.1 min.", "Together these used 2.6 vCPU-hours."]}}